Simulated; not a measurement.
{"film": "amorphous In–Ga oxide (In:Ga = 1:1)", "defect": "one added O", "series": "Added O atoms in amorphous In–Ga oxide (In:Ga = 1:1), from site to site", "method": "Plane-wave PAW DFT in our DFT code, at the one k-point (¼, ¼, ¼) and at the film's own fixed lattice. r²SCAN found the structures, with the middle of a smooth cutoff at 330 eV in the searches and then at 540 eV. HSE06, DD-PBE0 and HISS are single points at those structures, at 510 eV. DD-PBE0 has 1/ε∞ = 0.275 of exact exchange, by the film's calculated ε∞, and HISS is a double range-separated hybrid. An even number of electrons was relaxed without spin, and then tested for a lower magnetic state in r²SCAN, but in the hybrids only at a peroxide's saddles with a narrow gap. \"HSE06, relaxed\" is no single point, but has each structure converged again in HSE06. At each charge DFT relaxed starting structures about the site. Where a first round of those gave a form of the wanted sort, with an even number of electrons, a learned potential proposed more. The lowest form of that sort was taken, which needn't be the lowest in the cell. Where hops were searched, it then settled, step by step, into any lower minimum that it reaches with its charge kept, either over less than 0.2 eV or, if that minimum is no hop away, by a way no higher than its lowest hop. The film wasn't annealed about it. At −2 the added O is an oxide ion like the rest, and is taken to be the one that is left over when all O are matched to the perfect film's sites by the least movement. At 0 two O are bonded, as a peroxide. The first starts lay within about 3.5 Å of the chosen O, and were followed wherever they relaxed to. The charge −1, which has one hole within 4.2 Å of the added O, was searched from their forms. A single hole counts as trapped if two atoms have at least 0.45 of its spin in r²SCAN, by Hirshfeld's moments. r²SCAN tends to spread a hole, and to distort the film too little about it. It may find none where a hybrid would, and the hybrids' single points may bind one too weakly. That, or a missed form, would make the correlation energy U too low. So a hole was also relaxed in HSE06 directly, with the metals pushed back from one O near the defect, and the spin set there. It began from r²SCAN's lowest minimum, or from the form with no hole, and r²SCAN's starts may include its result. In \"HSE06, relaxed\", levels and comparisons between sites take the lower of the two forms, unless that hole went over 4.2 Å away. Where it's over 0.1 eV the lower, those comparisons leave out the other methods' values that involve this charge, as a film's means always do. They leave out those values in every method where HSE06's hole didn't stay at the defect, and r²SCAN's lies over 0.2 eV above one that spread or went elsewhere. A formation energy has the Fermi level at the same method's conduction edge, counts O from ½O₂ at rest, and has Kumagai and Oba's correction for a charge's images. A level (q/q′) is the Fermi level at which those charges' lowest forms tie. Unless they say otherwise, levels are counted from the same method's conduction edge in the perfect cell, with its atoms at rest, so a positive one is in the band. The valence edge is that cell's highest filled level, and a level under it means that the holes would rather be in the band. Two charges' forms may lie at different places, and what is calculated from both then includes the energy of that move. The edges are from a 2×2×2 mesh through Γ. Electrons that spread over more than a quarter of the atoms are the band's, and give no value. Atoms' charges and spins, lengths and harmonic wavenumbers are r²SCAN's, the last with all but the defect's own atoms held. A free energy adds the ideal gases, those atoms' modes and an O₂'s spin states, less the chosen O's three modes for each O of the film that those atoms include or replace, and no other change in the film's vibrations or edges. To see whether the glass itself had relaxed, each of r²SCAN's forms was undone and relaxed, which can miss a gain. A form one hop away wasn't, and may include one. It's the end of a hop that was recorded, and others may end lower. In, Ga and Zn count as bonded to O, F or N within 2.65, 2.35 and 2.5 Å, and to Cl within 0.35 more. Two anions are bonded within 2.1 Å, or 2.3 with Cl. A metal's count of O leaves out an added O₂. Its bond to O is broken or made if it passes that length by 0.15 Å on both sides. Coordinates are in Å from the middle of the defect's anions, or from the O that has most of a lone hole, as are a form's distances to the chosen site and to other forms. The film's change leaves out any atom that is added or taken out, with its bonds.", "film's_making": "The film is modelled by 8 cubic, periodic and stoichiometric cells of 180 atoms, with no surface and no hydrogen of their own. A learned potential cooled each from a melt, at 10 K/ps from 1,900 to 700 K, at no pressure. r²SCAN relaxed the cells to zero pressure, though a cube keeps a shear stress of about 1 GPa, and aged them: it put a vacancy (neutral, and +2) or a proton at each O, or a hydride beside each metal atom, relaxed, undid that and relaxed again, and kept any form that was over 0.04 eV lower with no O–O or metal–metal bond. A wider search can still find lower ones. A sputtered or ALD film isn't made so, and its structure may differ.", "known_errors": "At 30 sites of ten such defects in three compositions, r²SCAN's search was repeated with up to twice the starts and other random shakes. Of their 55 forms, 51 kept their energy within 0.05 eV. The other four differed by 0.3 to 0.5 eV (20 to 35% of r²SCAN's mean gap), two each way, so a search can miss a lower form. In cells four times as large, relaxed again in r²SCAN at the lower cutoff and with no new search, 55 formation energies moved by 0.13 eV, and 39 levels by 0.12 (root mean squares; both about 9% of that gap). Those of charged added O, of two holes and of two trapped electrons moved by up to 0.5. At the same structures, 16 r²SCAN levels differed in VASP by 0.04 eV, and 47 formation energies by 0.08 (root mean squares; 3 and 6% of that gap). From each method's conduction edge, 27 two-electron levels of added O, and of N, F or Cl in an O's place, lay on average 0.60 eV higher in r²SCAN than in the RPA with G₀W₀'s edge, and 0.42 higher in HSE06 (20 and 14% of G₀W₀'s gap). DD-PBE0's and HISS's differed from the RPA's by 2 and 4% of it (root mean squares).", "lab_check": "No energy or level of this defect in an amorphous film was compared with a measurement, so those and their trends with composition are unchecked. We found no sound measured energy of a peroxide of In, Ga or Zn. In crystals, the enthalpies of making Li₂O₂, SrO₂ and BaO₂ from their metals' oxides and O₂ were compared with measured ones, at 298 K and with r²SCAN's harmonic modes. HSE06's were too high by 0.29 eV for each added O (a root mean square; 49% of their size), which misses our bar of 0.2 eV, DD-PBE0's by 49%, HISS's by 41% and r²SCAN's by 27%. HSE06's changes between metals were off by 17% of the measured changes, within our bar of 50%. HSE06's gap of amorphous InGaZnO₄ is 21% under measured ones, and DD-PBE0's and HISS's are 8 to 9% over.", "cell": {"atoms": "In36 Ga36 O108", "side_Å": 13.23, "film's_density_g/cm³": 6.02}, "site": "cell 6, site 76, an O that was chosen at random, apart from its cell's others", "cell's_gap_eV": {"r²SCAN": 1.8, "HSE06": 2.84, "DD-PBE0": 3.78, "HISS": 3.79, "HSE06, relaxed": 2.9}, "calculated_static_permittivity_in_the_correction": 12.9, "charges": [{"charge": "0", "starting_structures": "48", "it_is": "a peroxide ion", "bonds": ["O–O at 1.519 Å"], "its_anions": [{"atom": "O", "its_metals_(and_how_many_O_each_has)": "Ga at 1.92 Å (4 O), Ga at 2.08 Å (6 O), In at 2.56 Å (6 O)", "Bader_charge_e": -0.74}, {"atom": "O", "its_metals_(and_how_many_O_each_has)": "Ga at 2.07 Å (6 O), In at 2.12 Å (6 O)", "Bader_charge_e": -0.69}], "from_the_chosen_site_Å": 2.74, "film's_change": {"furthest_move": "O by 0.52 Å", "move_over_0.5_Å": "1 O", "bonds_made": "1 In–O"}, "atoms_within_3.5_Å_xyz": "O -0.32 0.14 0.67; O 0.32 -0.14 -0.67; Ga -0.86 -1.73 -0.08; In -0.89 1.41 -1.47; Ga 0.73 0.74 2.15; O 1.02 -2.28 0.56; O 0.28 2.72 -0.21; O -2.56 -1.09 -0.39; Ga 2.43 -1.37 -0.38; O 2.47 0.43 1.73; O 3.07 0.25 -1.05; O -1.34 -2.43 1.71; O -0.56 -2.88 -1.52; O -2.77 1.77 -0.64; O -2.63 0.41 2.09; O 0.23 -0.52 3.38", "its_own_atoms'_wavenumbers_cm⁻¹": [856, 496, 460, 320, 282, 210], "formation_energy_eV": {"r²SCAN": 1.02, "HSE06": 1.2, "DD-PBE0": 1.19, "HISS": 1.13, "HSE06, relaxed": 1.19}, "to_add_for_a_free_energy_eV": {"against": "0.2 bar of O₂"}}, {"charge": "−1", "starting_structures": "8", "its_anions": [{"atom": "O", "its_metals_(and_how_many_O_each_has)": "Ga at 2.03 Å (6 O), Ga at 2.06 Å (5 O), In at 2.12 Å (6 O)", "Bader_charge_e": -0.97, "spin": 0.54}], "atoms_with_at_least_0.1_of_the_hole's_spin": [{"atom": "O", "its_metals_(and_how_many_O_each_has)": "Ga at 2.03 Å (6 O), Ga at 2.06 Å (5 O), In at 2.12 Å (6 O)", "Bader_charge_e": -0.97, "spin": 0.54, "is_the_defect's_own_atom": true}, {"atom": "O", "its_metals_(and_how_many_O_each_has)": "Ga at 1.85 Å (4 O), Ga at 1.99 Å (6 O), In at 2.28 Å (6 O)", "Bader_charge_e": -1.09, "spin": 0.4, "from_the_first_Å": 2.2, "is_the_defect's_own_atom": false}], "from_the_chosen_site_Å": 3.34, "film's_change": {"furthest_move": "O by 0.60 Å", "move_over_0.5_Å": "1 O"}, "atoms_within_3.5_Å_xyz": "O 0.00 0.00 0.00; Ga -1.28 -1.14 1.09; Ga 1.78 -0.80 0.67; In -1.24 1.71 -0.12; O -0.95 0.66 1.88; O 0.53 -1.82 1.77; O -1.10 -2.48 -0.25; O 2.63 0.79 0.09; O 1.98 -2.07 -0.67; O -2.34 0.69 -1.81; O -3.07 -0.64 0.78; O -0.10 3.16 1.04; O 0.26 1.15 -3.22; Ga 0.15 1.19 3.27", "formation_energy_eV": {"r²SCAN": 0.47, "HSE06": 0.65, "DD-PBE0": 0.24, "HISS": 0.23, "HSE06, relaxed": 0.6}, "of_which_the_images'_correction_in_r²SCAN_eV": 0.11, "the_hole_as_it_relaxed_in_HSE06_directly,_with_that_method's_lengths_and_spins": {"its_anions": [{"atom": "O", "its_metals_(and_how_many_O_each_has)": "Ga at 2.04 Å (6 O), Ga at 2.08 Å (5 O), In at 2.12 Å (6 O)", "spin": 0.6}], "atoms_with_at_least_0.1_of_the_hole's_spin": [{"atom": "O", "its_metals_(and_how_many_O_each_has)": "Ga at 2.04 Å (6 O), Ga at 2.08 Å (5 O), In at 2.12 Å (6 O)", "spin": 0.6, "is_the_defect's_own_atom": true}, {"atom": "O", "its_metals_(and_how_many_O_each_has)": "Ga at 1.85 Å (4 O), Ga at 1.98 Å (6 O), In at 2.25 Å (6 O)", "spin": 0.36, "from_the_first_Å": 2.17, "is_the_defect's_own_atom": false}], "from_the_chosen_site_Å": 3.36, "from_the_other_charges'_forms_Å": {"0": 1.4, "−2": 4.1}, "film's_change": {"furthest_move": "O by 0.55 Å", "move_over_0.5_Å": "1 O"}, "formation_energy_eV": {"HSE06, relaxed": 0.6}}}, {"charge": "−2", "starting_structures": "39", "it_is": "an oxide ion", "its_anions": [{"atom": "O", "its_metals_(and_how_many_O_each_has)": "Ga at 1.84 Å (5 O), Ga at 1.88 Å (5 O), In at 2.23 Å (6 O)", "Bader_charge_e": -1.31}], "from_the_chosen_site_Å": 2.51, "film's_change": {"furthest_move": "O by 0.83 Å", "move_over_0.5_Å": "1 O", "bonds_made": "1 Ga–O"}, "atoms_within_3.5_Å_xyz": "O 0.00 0.00 0.00; Ga 1.26 -0.85 -1.03; Ga -1.31 -1.33 0.26; In -0.14 1.36 1.76; O -2.21 0.23 1.04; O 0.24 -2.53 -0.01; O 1.82 0.77 -1.76; O -1.96 0.69 -1.88; O 0.62 -0.37 2.72; Ga -2.23 1.70 -0.33; O 1.93 1.67 1.25; Ga 2.21 2.09 -0.53; O -1.13 2.83 0.69; O 2.89 -1.51 -0.32; O -2.14 -2.05 -1.41; O 0.89 -1.91 -2.55", "its_own_atoms'_wavenumbers_cm⁻¹": [657, 536, 298], "highest_filled_Kohn–Sham_level,_where_it's_over_the_valence_edge_and_lies_at_the_defect,_from_the_conduction_edge_eV": {"r²SCAN": -1.0, "HSE06": -2.05, "DD-PBE0": -2.99, "HISS": -3.0, "HSE06, relaxed": -2.07}, "formation_energy_eV": {"r²SCAN": -0.14, "HSE06": -0.22, "DD-PBE0": -1.03, "HISS": -1.07, "HSE06, relaxed": -0.29}, "of_which_the_images'_correction_in_r²SCAN_eV": 0.41, "to_add_for_a_free_energy_eV": {"against": "0.2 bar of O₂", "100 °C": 0.4, "250 °C": 0.55}}], "between_the_charges'_forms_in_r²SCAN_Å": {"0 and −1": 1.4, "0 and −2": 3.4, "−1 and −2": 4.1}, "levels_from_the_conduction_edge_eV": {"(0/−2)": {"r²SCAN": -0.58, "HSE06": -0.71, "DD-PBE0": -1.11, "HISS": -1.1, "HSE06, relaxed": -0.74}, "(0/−1)": {"r²SCAN": -0.55, "HSE06": -0.55, "DD-PBE0": -0.94, "HISS": -0.9, "HSE06, relaxed": -0.59}, "(−1/−2)": {"r²SCAN": -0.61, "HSE06": -0.87, "DD-PBE0": -1.28, "HISS": -1.3, "HSE06, relaxed": -0.89}}, "those_levels_over_the_valence_edge_eV": {"(0/−2)": {"r²SCAN": 1.22, "HSE06": 2.13, "DD-PBE0": 2.66, "HISS": 2.68, "HSE06, relaxed": 2.16}, "(0/−1)": {"r²SCAN": 1.25, "HSE06": 2.29, "DD-PBE0": 2.83, "HISS": 2.89, "HSE06, relaxed": 2.31}, "(−1/−2)": {"r²SCAN": 1.19, "HSE06": 1.97, "DD-PBE0": 2.5, "HISS": 2.48, "HSE06, relaxed": 2.01}}, "correlation_energy_U,_the_second_electron's_level_less_the_first's_eV": {"r²SCAN": -0.06, "HSE06": -0.32, "DD-PBE0": -0.34, "HISS": -0.4, "HSE06, relaxed": -0.3}, "stablest_of_these_charges_at_the_conduction_edge,_before_any_hop": {"r²SCAN": "−2", "HSE06": "−2", "DD-PBE0": "−2", "HISS": "−2", "HSE06, relaxed": "−2"}, "those_methods_agree_on_it": true, "note_on_the_runs": "A run of rough relaxations has up to four, with the time of all and the steps of the longest.", "run_times": ["rough r²SCAN relaxations of a search, in our DFT code, 35 runs (180 to 181 atoms): 115 to 1,804 s each on 4 vCPUs (AMD EPYC, Intel Xeon).", "relaxations with a learned potential, and not DFT, 2 runs (181 atoms): 6 to 9 s each on one shared H100.", "r²SCAN relaxation and single point, in our DFT code, 4 runs (180 to 181 atoms): 238 to 759 s each on 8 vCPUs (AMD EPYC, Intel Xeon).", "single points in HSE06, DD-PBE0, HISS, with the search for lower states, in our DFT code, 3 runs (181 atoms): 41 to 119 s each on one H100.", "HSE06 relaxation and single point, in our DFT code, 4 runs (181 atoms): 27 to 64 s each on one H100.", "r²SCAN force constants by finite differences, in our DFT code, 3 runs (180 to 181 atoms): 306 to 577 s each on 8 vCPUs (AMD EPYC, Intel Xeon).", "the molecule O₂ in each method, in our DFT code (2 atoms): 256 s on 8 vCPUs (AMD EPYC).", "rough r²SCAN relaxations of a search, in our DFT code (180 atoms): 53 s on 8 vCPUs (AMD EPYC).", "single points in HSE06, DD-PBE0, HISS, with the search for lower states, in our DFT code (180 atoms): 57 s on one H200.", "HSE06 relaxation and single point, in our DFT code (180 atoms): 28 s on one H200.", "single points in r²SCAN, HSE06, DD-PBE0, HISS, with the search for lower states, in our DFT code (180 atoms): 139 s on one H200.", "single points in HSE06, with the search for lower states, in our DFT code (180 atoms): 39 s on one H200."]}